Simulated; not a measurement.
{"formula": "La3Y3Au4", "space_group": "Amm2", "property": "Mössbauer parameters", "of": {"nucleus": "197Au"}, "method": {"name": "r²SCAN", "program": "dft", "known_error": "Those of linear gold(I) were 11 to 38% too small, and those of square-planar gold(III) up to 1.9 mm/s off, most of all where the measured one is near zero. These runs use the DFT code's usual PAW data, as the ground state did."}, "notes": ["The hyperfine field rests on the calculated magnetic order, leaves out its orbital and dipolar parts, which can be as large, and isn't given as a value. It has hardly been tested at this nucleus, and may be several times off.", "Spin–orbit coupling is left out, which can move the gradients at and beside Au. In our tests it moved some heavy elements' by next to nothing, and Bi's in Bi₂Se₃ by over half.", "The line was fitted to shifts from −1.47 to +2.45 mm/s, so one outside that range may be further off."], "caution": "The crystal's structure or ground state is in some doubt; see the notes after the results.", "values": {"sites": {"Au1": {"isomer_shift_mm_per_s": null, "quadrupole_splitting_mm_per_s": 3.24, "Vzz_1e21_V_per_m2": 29.1, "asymmetry": 0.54, "Vzz_axis": "along a", "contact_hyperfine_field_T": null}, "Au2": {"isomer_shift_mm_per_s": null, "quadrupole_splitting_mm_per_s": 3.3, "Vzz_1e21_V_per_m2": 29.1, "asymmetry": 0.64, "Vzz_axis": "along a", "contact_hyperfine_field_T": null}, "Au3": {"isomer_shift_mm_per_s": null, "quadrupole_splitting_mm_per_s": 3.06, "Vzz_1e21_V_per_m2": 27.2, "asymmetry": 0.62, "Vzz_axis": "along a", "contact_hyperfine_field_T": null}}}, "structure": {"cell": {"a": 3.954, "b": 11.889, "c": 11.7}, "sites": [["La", "2a", 0, 0, 0], ["La", "4d", 0, 0.1652, 0.3475], ["Y", "2a", 0, 0, 0.6732], ["Y", "4e", 0.5, 0.2496, 0.5968], ["Au", "2b", 0.5, 0, 0.2101], ["Au", "2b", 0.5, 0, 0.4815], ["Au", "4e", 0.5, 0.1295, 0.8325]], "relaxed_in": "r²SCAN", "starting_structure": "a calculated one from the Alexandria database"}, "ground_state": {"method": "r²SCAN", "program": "dft", "energy_above_hull_meV_per_atom": 43, "magnetic_order": "ferromagnetic", "kind_of_order_is_decided_in_this_method": false}, "notes_on_the_results": {"notes": ["The parameters are for atoms at rest. Velocities are for the γ ray of 77.3 keV. The splitting has the sign of eQVzz, for the ground level's tabulated quadrupole moment Q of +547 mb (Stone, IAEA, INDC(NDS)-0833, 2021). A site's number counts its element's sites in the structure's order.", "At Au1 the isomer shift comes out as +7.08 mm/s.", "At Au1 the calculation gives a contact hyperfine field of −12.2 T, counted as positive along the crystal's net spin moment.", "At Au2 the isomer shift comes out as +7.06 mm/s.", "At Au2 the calculation gives a contact hyperfine field of +12.8 T, counted as positive along the crystal's net spin moment.", "At Au3 the isomer shift comes out as +6.89 mm/s.", "At Au3 the calculation gives a contact hyperfine field of −6.4 T, counted as positive along the crystal's net spin moment.", "By Löwdin's projections in the DFT code, Au1's d orbitals hold 9.57 electrons, and dxy + dx²−y² − (dxz + dyz)/2 − dz² is −0.02, with z along the axis of Vzz; Au2's d orbitals hold 9.56 electrons, and dxy + dx²−y² − (dxz + dyz)/2 − dz² is −0.02, with z along the axis of Vzz; Au3's d orbitals hold 9.56 electrons, and dxy + dx²−y² − (dxz + dyz)/2 − dz² is −0.02, with z along the axis of Vzz. These counts move charge from anions to cations, so they compare only between sites with like neighbours, and to about 0.03 electron. A positive imbalance makes Vzz more positive, but uneven p orbitals, which aren't counted, often outweigh it.", "The isomer shift is against a source in Pt, from the density at the nucleus by a straight line that is fitted to the measured shifts of 12 sites. It misses those by nearly a fifth of their range, so the shift isn't given as a value.", "The remaining notes are on the crystal's structure and ground state.", "The magnetic order is undecided, since a rougher run with opposed spins, which are slight within the atomic spheres, ended near or below parallel spins and wasn't followed up. DFT often gives a metal weak moments that the real one lacks, so this one's may not be real."]}, "run_times": {"this_property": ["r²SCAN single point with electric field gradients (10 atoms, 1,400 k-points, spin-polarised): 6.3 min on 16 vCPUs (Intel Xeon).", "r²SCAN single point with electric field gradients on a coarser k-mesh as a check (10 atoms, 704 k-points, spin-polarised): 5.7 min on 16 vCPUs (Intel Xeon).", "r²SCAN single point, 2 runs (10 atoms, 324 k-points, spin-polarised): 2.1 to 2.8 min each on 16 vCPUs (AMD EPYC).", "Together these used 4.5 vCPU-hours."]}}